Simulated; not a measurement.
{"material": "amorphous Sb₂₀Se₆₀Te₂₀", "nominal_atomic_percent": {"Sb": 20.0, "Se": 60.0, "Te": 20.0}, "how_its_cells_were_made": "A learned potential (a NEP) cooled 6 melts of about 100 atoms (starting temperature 1200 K) at 0.7 K/ps, under 0.3 GPa, and another, PET-MAD, annealed them. VASP, in r²SCAN+rVV10 without spin, then relaxed each glass's atoms and volume at 0 K. The melts were cooled under a load, which was chosen to bring six trial glasses near their measured densities. So fast a quench leaves more disorder than a real glass has, and the composition may really crystallise or unmix.", "cells": 6, "density": {"method": "The volume that VASP's r²SCAN+rVV10 gave after the learned potential's quench.", "known_error": "It was about 4% under the measured density in 32 chalcogenide glasses and films.", "g_per_cm3": 5.22}, "thermal_conductivity": {"method": "Calculated by the harmonic theory of Allen and Feldman, in r²SCAN+rVV10 without spin, by our plane-wave PAW DFT code. That relaxed each cell's atoms again at its volume, to 0.003 eV/Å, and found its force constants by perturbation theory, at 300 eV and Γ. They were interpolated to 4×4×4 wavevectors, with the long-ranged forces of the Born charges. Those forces are left out in cells 1, 2, 3, 5 and 6, where the filled and empty levels at that k-point, which may be a defect's, lie within 0.5 eV, and the levels there are smeared by 0.05 eV. A mode's diffusivity sums its couplings to the others by the heat flux, and we gave that sum's delta function a Gaussian's standard deviation of 0.3 to 0.32 meV, which is four spacings of the lower half of the modes. The modes have Bose–Einstein statistics, and the structure is frozen at every temperature. Anharmonicity, the long free paths of sound waves, any electrons' heat and a film's interfaces are left out.", "known_error": "It usually reads low, and it failed its check on changes. For about 35 chalcogenide glasses and films at room temperature, it gave a median of about 0.75 of the measured value, and 0.6 to 1.15 for eight in ten. Most bulk selenides read about 0.7, as did Ge₂Sb₂Te₅, the best-measured film, while one laboratory's films and two Te-rich glasses mostly read high. It followed the changes among bulk Ge–Ga–Se glasses, but among like tellurides it did worse than assuming none. Other temperatures are unchecked, and many such glasses soften or crystallise below 600 K.", "numerical_tests": "In tests on about ten chalcogenide cells, another k-point moved the value at 300 K by up to 4%, and the recommended 500 eV by about 1% at most. Leaving out the Born charges' forces lowered it by 2 to 6%. VASP's force constants, with our own sum, gave 7% more in one cell. Twice the atoms moved GeSe₂'s by −1 ± 3%.", "cautions": ["Some of these results are doubtful; see the notes after them."], "at_300_k_w_per_m_k": 0.159, "its_standard_error_over_the_cells": 0.004, "by_cell_at_300_k_w_per_m_k": {"1": 0.166, "2": 0.151, "3": 0.171, "4": 0.15, "5": 0.166, "6": 0.147}, "thermal_diffusivity_at_300_k_mm2_per_s": 0.122, "by_temperature_w_per_m_k": {"100 K": 0.147, "150 K": 0.154, "200 K": 0.156, "250 K": 0.158, "300 K": 0.159, "400 K": 0.159, "500 K": 0.16, "600 K": 0.16}, "notes_on_the_results": {"cautions": ["In cells 1 and 3, some interpolated modes away from Γ are imaginary, and are left out."]}}, "minimum_thermal_conductivity": {"method": "Cahill and Pohl's formula, for comparison, with the speeds of sound from Voigt's averages of VASP's r²SCAN+rVV10 elastic constants. For those a learned potential proposed how the ions follow a strain.", "known_error": "It reads high. For about 35 chalcogenides, the value at 300 K was a median 1.3 times the measured one, and 1.1 to 2.1 for eight in ten. Such cells' Young's moduli average about 14% under the measured ones, so the speeds are probably a little low.", "longitudinal_and_transverse_speeds_km_per_s": [2.22, 1.19], "at_300_k_w_per_m_k": 0.26, "at_high_temperature_w_per_m_k": 0.26}, "thermodynamics": {"method": "Our harmonic sums over the same r²SCAN+rVV10 modes of our DFT code, at constant volume.", "known_error": "They weren't checked against measurements. They leave out anharmonicity, expansion, the glass transition and the configurational entropy.", "heat_capacity_j_per_g_k": {"100 K": 0.201, "150 K": 0.228, "200 K": 0.239, "250 K": 0.245, "300 K": 0.248, "400 K": 0.252, "500 K": 0.253, "600 K": 0.254}, "vibrational_entropy_at_300_k_j_per_k_and_mole_of_atoms": 46.5, "zero_point_energy_mev_per_atom": 20.7}, "vibrations": {"method": "Our sums over the same harmonic r²SCAN+rVV10 modes and Allen–Feldman diffusivities of our DFT code, with the cells pooled. A participation ratio is 1 where all atoms share a mode's energy equally.", "known_error": "They weren't checked against measurements. In four cells of various glasses, VASP's wavenumbers agreed within about 5 cm⁻¹ (root mean square). So small a cell describes the lowest band poorly, and overstates a localised mode's participation ratio.", "columns": ["per cent of the modes", "their mean diffusivity in mm²/s", "per cent of the conductivity at 300 K", "their mean participation ratio at Γ", "per cent of the infrared intensity at Γ, by the Born charges of cell 4"], "by_wavenumber_per_cm": {"0 to 20": [3.3, 0.456, 12.7, 0.39, 0.8], "20 to 40": [11.1, 0.27, 25.2, 0.49, 3.8], "40 to 60": [13.7, 0.188, 21.7, 0.48, 5.9], "60 to 80": [13.2, 0.14, 15.5, 0.46, 9.4], "80 to 100": [12.0, 0.108, 10.8, 0.4, 13.2], "100 to 120": [8.2, 0.075, 5.1, 0.28, 11.8], "120 to 140": [4.7, 0.046, 1.8, 0.15, 7.0], "140 to 160": [5.1, 0.035, 1.4, 0.13, 11.0], "160 to 180": [6.5, 0.038, 2.0, 0.16, 13.6], "180 to 200": [7.5, 0.035, 2.1, 0.16, 12.5], "200 to 220": [7.6, 0.024, 1.4, 0.13, 7.2], "220 to 240": [4.3, 0.01, 0.3, 0.07, 3.2], "240 to 260": [1.8, 0.002, 0.0, 0.03, 0.6], "260 to 280": [0.9, 0.001, 0.0, 0.03, 0.1], "280 to 300": [0.1, 0.0, 0.0, 0.02, 0.0]}}, "run_times": ["r²SCAN+rVV10 relaxation, perturbation theory and Allen–Feldman sums in our DFT code, 5 runs (100 atoms): 928 to 1,177 s each on 16 vCPUs (AMD EPYC).", "r²SCAN+rVV10 relaxation, perturbation theory with a field and Allen–Feldman sums in our DFT code (100 atoms): 1,058 s on 16 vCPUs (AMD EPYC)."]}